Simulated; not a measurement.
{"formula": "La2NiAgZn", "space_group": "P2_1/m", "property": "surface energy and work function", "of": {"face": "(0 0 1)", "termination": "LaAg, with Zn at 0.27 Å beneath it as cut"}, "method": {"name": "r²SCAN on a slab", "program": "dft", "known_error": "In our r²SCAN tests, work functions were 0.2 eV too low on average and up to 0.7 (37 faces of 16 crystals), and five elements' mean surface energies within 21% of measurement; compounds' are untested."}, "notes": ["The surface stress is rough: in our test on one face of a metal, it went from 0.8 to 1.9 N/m with the mesh and the thickness.", "The cut breaks 11.9 La–Ag (3.19 Å), 6.0 Ag–Zn (2.85 Å) and 6.0 La–Zn (3.26 Å) bonds per nm², for the two new faces together.", "The slab is bare and stoichiometric. A learned potential (PET-OMat) chose its cut and starting positions, from which r²SCAN relaxed it. A reconstruction may have been missed, and no other thickness was tried."], "structure": {"cell": {"a": 7.345, "b": 4.561, "c": 7.598, "beta": 112.29}, "sites": [["La", "2e", 0.134, 0.25, 0.3463], ["La", "2e", 0.2845, 0.25, 0.957], ["Ni", "2e", 0.9081, 0.25, 0.9294], ["Ag", "2e", 0.6513, 0.25, 0.3527], ["Zn", "2e", 0.5668, 0.25, 0.6887]], "relaxed_in": "r²SCAN", "starting_structure": "a calculated one from the Alexandria database", "slab": {"atoms": 20, "thickness_A": 14.1, "surface_cell": {"a": 4.56, "b": 7.34, "gamma": 90.0}}}, "values": {"surface_energy_J_per_m2": 0.74, "work_function_eV": 2.9, "tensile_surface_stress_averaged_over_directions_N_per_m": 0.5, "outer_atoms_move_out_from_slab_middle_A": {"Ag": -0.17, "La": -0.02}}, "ground_state": {"method": "r²SCAN", "program": "dft", "energy_above_hull_meV_per_atom": 4, "magnetic_order": "none"}, "run_times": {"this_property": ["The learned potential PET-OMat, first guess at the structure, which DFT may not use (10 atoms): 11 s on 4 vCPUs (Intel Xeon).", "The learned potential PET-OMat, screening and relaxations of candidate slabs, 3 runs (at most 112 atoms): from 31 s (1 face) to 3.9 min (14 faces) on 16 vCPUs, summing to 4.9 min.", "r²SCAN relaxation in a fixed cell, 3 runs (40 k-points, cell with vacuum): from 24 s (20 atoms, 5 steps) to 96 s (30 atoms, 6 steps) on 16 vCPUs, summing to 2.6 min.", "r²SCAN single point, 6 runs: from 19 s (10 atoms, 960 k-points) to 70 s (30 atoms, 84 k-points, cell with vacuum) on 16 vCPUs (AMD EPYC), summing to 3.6 min.", "Together these used 3.0 vCPU-hours.", "These runs were for 3 cuts of its faces together."]}}